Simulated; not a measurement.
{"formula": "NaZr2VF11", "space_group": "C2/m", "property": "magnetic ordering temperature, exchange couplings and magnons", "method": {"name": "r²SCAN+U (U = 1 eV on V) fit to collinear orders' energies, with a classical Monte Carlo", "program": "The DFT code and UppASD 6.0.2", "known_error": "On oxides and fluorides with a U it was mostly too low, and came within a quarter of the measured ordering temperature for 7 of 9 in our first test but only 1 of 11 in a second, where it gave 0.1 to 2 times the measured one, and it was far too high for a ferromagnetic iodide."}, "notes": ["The couplings are from the energies of collinear orders, with the relaxed crystal held. 10 runs were made, in cells of up to 30 atoms. The k-meshes have 24 to 30 points.", "They are fitted to E = −Σ J e·e over pairs of unit vectors, so a positive J favours parallel spins. There are 5 couplings, out to 9.0 Å, which take in those of longer bonds. They have as many terms as there are energies, so nothing tests the fit.", "The magnons are from linear spin-wave theory without anisotropy.", "The Curie–Weiss temperature is much rougher than an ordering temperature, and can have the wrong sign where couplings compete.", "A coupling's neighbours are the number of such pairs that an atom of its first site has, on average.", "With the same couplings, quantum spins S would have mean-field and Curie–Weiss temperatures (S + 1)/S times as large as these classical ones.", "With a U the couplings and magnons may still be too strong. Classical spins order too low, which can hide that in the temperature.", "The remaining notes are on the crystal's structure and ground state.", "In our tests on five chlorides and bromides, the gap in r²SCAN with a U was up to 1.5 eV too narrow. We have tested no fluoride, whose gap may be several eV too narrow.", "r²SCAN+U can choose the wrong magnetic order, or give one to a crystal that really has none."], "values": {"neel_temperature_K": 1.8, "mean_field_temperature_K": 3.2, "curie_weiss_temperature_K": -3.5, "model_keeps_the_order": true, "magnon_bandwidth_meV": 0.57, "fastest_magnon_speed_km_per_s": 0.4, "slowest_magnon_speed_km_per_s": 0.11, "mean_spins_with_what_they_induce_μB": {"V": 3.0}, "chief_couplings": [{"pair": "V–V", "distance_Å": 5.71, "neighbours": 4, "spins": "opposed", "J_meV": -0.21}, {"pair": "V–V", "distance_Å": 6.76, "neighbours": 2, "spins": "parallel", "J_meV": -0.02}, {"pair": "V–V", "distance_Å": 7.81, "neighbours": 2, "spins": "opposed", "J_meV": -0.01}, {"pair": "V–V", "distance_Å": 7.85, "neighbours": 4, "spins": "parallel", "J_meV": 0.0}, {"pair": "V–V", "distance_Å": 9.04, "neighbours": 2, "spins": "opposed", "J_meV": 0.0}]}, "structure": {"cell": {"a": 9.19, "b": 6.764, "c": 7.808, "beta": 116.34}, "sites": [["Na", "2a", 0, 0, 0], ["Zr", "4i", 0.4966, 0, 0.7662], ["V", "2c", 0, 0, 0.5], ["F", "2d", 0, 0.5, 0.5], ["F", "4g", 0, 0.329, 0], ["F", "4i", 0.2511, 0, 0.6479], ["F", "4i", 0.2658, 0, 0.1068], ["F", "8j", 0.0125, 0.2064, 0.3077]], "relaxed_in": "r²SCAN+U (U = 1 eV on V)", "starting_structure": "a calculated one from the Materials Project"}, "ground_state": {"method": "r²SCAN+U", "program": "dft", "energy_above_hull_meV_per_atom": 0, "magnetic_order": "antiferromagnetic"}, "notes_on_the_results": {"notes": ["All of one atom's couplings add up to: V +0.82 meV. In such a sum each counts as positive where it favours this order. In the model, parallel spins lie 0.86 meV per spin above this order, with the structure held.", "In the model this order is stable against every small turn, so no spiral, canting or other order lies lower."]}, "run_times": {"this_property": ["r²SCAN+U single point, 10 runs (30 atoms, spin-polarised): from 11 s to 17 s (both of those: 24 k-points) on 16 vCPUs (AMD EPYC), summing to 2.3 min.", "UppASD, classical Heisenberg Monte Carlo temperature scan with the model's ground state and spin waves (2 spins and 14 couplings per cell, supercells of some thousands of spins): 15 s on 16 vCPUs (AMD EPYC).", "Together these used 41 vCPU-minutes."]}}